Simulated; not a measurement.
{"formula": "Ca6Au3Zn", "space_group": "P2_1/m", "property": "relaxed structure and formation energy", "method": {"name": "r²SCAN", "program": "dft", "known_error": "On alloys and other crystals with few anions or none in our tests, it missed measured formation enthalpies by 0.05 eV per atom and volumes by 1.5% on average. Its competing phases and elements may have used any of our builds. Put on one zero, their energies agreed within 0.13 meV per atom in nine of ten, but about one magnetic run in fifty ended in another state."}, "notes": ["A learned potential took the relaxation's first steps, and DFT finished it. No distortion of lower symmetry was looked for, except any that an order of spins or orbitals brings, so the crystal may be unstable against one.", "The values with spin–orbit coupling rest on a further run, with no atom moved. All the others leave it out.", "The hull is built from a list of measured and predicted phases of these elements, in the same method. Most of those were relaxed by a learned potential and then loosely by DFT, which in a few left the potential's cell as it was.", "In our tests the cohesive energies of 22 transition metals missed by 0.4 eV per atom on average, and a compound carries its elements' errors in proportion.", "The states at the Fermi level are averaged over about 0.1 eV.", "A label such as Ca1 counts that element's sites, in the structure's order.", "The formation energy is relative to fcc Ca, fcc Au and hcp Zn.", "Our list of phases has no other structure of this formula, so none was compared."], "values": {"formation_energy_eV_per_atom": -0.544, "energy_above_hull_meV_per_atom": 79, "cohesive_energy_eV_per_atom": 2.97, "band_gap_eV": 0.0, "states_at_fermi_level_per_eV_per_atom": 0.62, "unenhanced_sommerfeld_coefficient_mJ_per_K2_per_mol_of_atoms": 1.47, "density_g_per_cm3": 5.11, "volume_Å3_per_atom": 29.11, "magnetic_order": "none", "formation_energy_with_spin_orbit_eV_per_atom": -0.553, "band_gap_with_spin_orbit_eV": 0.0, "states_at_fermi_level_with_spin_orbit_per_eV_per_atom": 0.6, "dimensions_of_bonding": 3, "is_polar": false, "nearest_neighbours_Å": {"Au–Zn": 2.82, "Ca–Au": 2.93}, "neighbours": {"Ca1": "4 Au (1 at 2.93, 2 at 3.08 and 1 at 3.59 Å) and 6 Ca at 3.58 to 3.90 Å", "Ca2": "4 Au (3 at 3.12 and 1 at 3.36 Å) and 3 Ca (1 at 3.74 and 2 at 3.77 Å)", "Ca3": "2 Au at 2.99 Å, 3 Zn (2 at 3.14 and 1 at 3.82 Å) and 6 Ca at 3.67 to 3.90 Å", "Ca4": "5 Au (2 at 2.98, 1 at 3.21 and 2 at 3.41 Å), 2 Zn at 3.17 Å and 6 Ca at 3.47 to 3.92 Å", "Ca5": "4 Au (2 at 2.99, 1 at 3.20 and 1 at 3.36 Å), 1 Zn at 3.23 Å and 6 Ca (1 at 3.86, 3 at 3.87 and 2 at 3.92 Å)", "Ca6": "3 Au (2 at 2.96 and 1 at 2.98 Å), 2 Zn at 3.02 Å and 7 Ca at 3.47 to 3.76 Å [distorted cuboctahedron]", "Au1": "1 Zn at 2.82 Å and 8 Ca at 2.96 to 3.59 Å", "Au2": "7 Ca at 2.98 to 3.36 Å and 2 Au at 3.02 Å", "Au3": "7 Ca at 2.93 to 3.20 Å", "Zn": "1 Au at 2.82 Å and 8 Ca (7 at 3.02 to 3.23 and 1 at 3.82 Å)"}, "lowest_mixture_of_other_formulas": [{"formula": "Ca5Au3", "space_group": "I4/mcm", "share_of_atoms": 0.64, "formation_energy_eV_per_atom": -0.71, "structure_is_from": "the Materials Project"}, {"formula": "Ca5Au2", "space_group": "C2/c", "share_of_atoms": 0.21, "formation_energy_eV_per_atom": -0.573, "structure_is_from": "the Materials Project"}, {"formula": "CaZn2", "space_group": "Imma", "share_of_atoms": 0.15, "formation_energy_eV_per_atom": -0.318, "structure_is_from": "the Materials Project"}], "energy_above_that_mixture_meV_per_atom": 79}, "structure": {"cell": {"a": 10.932, "b": 4.39, "c": 12.986, "beta": 110.87}, "sites": [["Ca", "2e", 0.0249, 0.25, 0.3886], ["Ca", "2e", 0.0744, 0.25, 0.9094], ["Ca", "2e", 0.3945, 0.25, 0.573], ["Ca", "2e", 0.658, 0.25, 0.9033], ["Ca", "2e", 0.6595, 0.25, 0.2018], ["Ca", "2e", 0.7533, 0.25, 0.6754], ["Au", "2e", 0.1431, 0.25, 0.1639], ["Au", "2e", 0.3989, 0.25, 0.9653], ["Au", "2e", 0.802, 0.25, 0.4636], ["Zn", "2e", 0.4144, 0.25, 0.285]], "relaxed_in": "r²SCAN", "before_relaxation": {"source": "a calculated one from the Alexandria database", "space_group": "P2_1/m", "cell": {"a": 11.031, "b": 4.377, "c": 13.146, "beta": 110.86}, "sites": [["Ca", "2e", 0.0241, 0.25, 0.3876], ["Ca", "2e", 0.076, 0.25, 0.9078], ["Ca", "2e", 0.3946, 0.25, 0.5702], ["Ca", "2e", 0.6579, 0.25, 0.9026], ["Ca", "2e", 0.6606, 0.25, 0.2041], ["Ca", "2e", 0.7538, 0.25, 0.6751], ["Au", "2e", 0.1433, 0.25, 0.1606], ["Au", "2e", 0.397, 0.25, 0.9636], ["Au", "2e", 0.8031, 0.25, 0.4643], ["Zn", "2e", 0.4168, 0.25, 0.2872]]}}, "notes_on_the_results": {"notes": ["No lower state came from starting with parallel spins."]}, "run_times": {"relaxation_and_ground_state": ["The learned potential PET-MAD, first guess at the structure, which DFT may not use (20 atoms): 12 s on 4 vCPUs (AMD EPYC).", "r²SCAN single point (20 atoms, 18 k-points, spin-polarised): 57 s on 4 vCPUs (AMD EPYC).", "r²SCAN single point, 4 runs (20 atoms): from 9 s (60 k-points, light settings) to 19 s (60 k-points, spin-polarised, light settings) on 16 vCPUs, summing to 50 s.", "r²SCAN relaxation (20 atoms, 70 k-points, 5 steps): 18 s on 16 vCPUs (AMD EPYC).", "r²SCAN single point with band energies (20 atoms, 84 k-points, bands at 141 k-points): 19 s on 16 vCPUs (AMD EPYC).", "r²SCAN single point with density of states (20 atoms, 48 k-points, 384-point k-mesh for the density of states): 57 s on 16 vCPUs (Intel Xeon).", "r²SCAN+SOC single point with density of states (20 atoms, 48 k-points, 384-point k-mesh for the density of states): 69 s on 16 vCPUs (AMD EPYC).", "Together these used 61 vCPU-minutes."]}}